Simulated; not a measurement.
{"film": "amorphous Sn–Zn oxide (Sn:Zn = 2:1)", "defect": "one H in an oxygen vacancy", "series": "Single H atoms in oxygen vacancies in amorphous Sn–Zn oxide (Sn:Zn = 2:1), from site to site", "method": "Plane-wave PAW DFT in our DFT code, at the one k-point (¼, ¼, ¼) and at the film's own fixed lattice. r²SCAN found the structures, with the middle of a smooth cutoff at 330 eV in the searches and then at 540 eV. HSE06, DD-PBE0 and HISS are single points at those structures, at 510 eV. DD-PBE0 has 1/ε∞ = 0.261 of exact exchange, by the film's calculated ε∞, and HISS is a double range-separated hybrid. An even number of electrons was relaxed without spin, and then tested for a lower magnetic state in r²SCAN, but in the hybrids only at saddles with a narrow gap. \"HSE06, relaxed\" is no single point, but has each structure converged again in HSE06. At each charge DFT relaxed starting structures about the site, and for a full shell that stayed there a learned potential proposed more. The lowest form at the site was taken, which needn't be the lowest in the cell. Where hops were searched, it then settled, step by step, into any lower minimum that it reaches with its electrons kept, either over less than 0.2 eV or, if that minimum is no hop away, by a way no higher than its lowest hop. Values are for the settled form unless they say otherwise. Only forms with the H on metal were searched, and a hydroxyl beside trapped electrons may lie lower, as one did by 1.1 eV in r²SCAN in a cell of amorphous SnO₂. Further electrons count as the defect's if a metal within 4.2 Å of the H has a good share of them, so their trap may be a new bond beside it. Some starts at −1 moved metals, an O or the H by 1 to 3 Å to make room for one, and how fast such a form arises is unknown. The learned potential followed up only the first round of those starts, and only where that gave a new or lower form. A formation energy has the Fermi level at the conduction edge, counts O from ½O₂ and H from ½H₂ at rest, and has Kumagai and Oba's correction for a charge's images. A level (q/q′) is the Fermi level at which those charges tie. Levels are counted from the same method's conduction edge in the perfect cell, with its atoms at rest, so a negative one is in the gap and a positive one in the band. That edge is at Γ, from a 2×2×2 mesh. Electrons that spread over more than a quarter of the atoms are the band's, and give no value. Atoms' shares and charges, lengths and harmonic wavenumbers are r²SCAN's. A free energy adds the ideal gas and three modes for each atom that comes or goes, and no other change in the film's vibrations or edges. To see whether the glass itself had relaxed, each full shell's form was undone, with any missing O put back in the best of up to 25 holes. A form one hop away wasn't, and may include such a gain. It's the end of one of the lowest few hops, and others may end lower. A metal counts as bonded to O and to H within 2.6 and 2.35 Å for Sn and 2.5 and 2.25 Å for Zn. A bond to O is broken or made if it passes that by 0.15 Å on both sides. Coordinates are in Å from the O, the vacant site, the H or the middle of two H.", "film's_making": "The film is modelled by 6 cubic and periodic cells of 152 atoms, with no surface and no hydrogen of their own. They're fully oxidised (Sn at +4, Zn at +2), so no cation dopes them, and they have no carriers. A learned potential cooled each from a melt, at 30 K/ps from 1,900 to 700 K, at no pressure. Its cations began mixed at random, and cells so small can't show whether they would separate. r²SCAN relaxed the cells to zero pressure, though a cube keeps a shear stress, mostly of 1 to 2 GPa, and aged them: it put a vacancy (neutral, and +2) or a proton at each O, or a hydride beside each metal atom, relaxed, undid that and relaxed again, and kept forms that were over 0.04 eV lower with no O–O or metal–metal bond. A wider search can still find lower ones. A sputtered or ALD film isn't made so, and its structure may differ.", "known_errors": "A random sample of defects was repeated, across some tens of amorphous oxides of In or Sn with various other cations. At the same structures, 34 r²SCAN levels differed in VASP by 0.03 eV, and 70 formation energies by 0.05 (root mean squares; 2 and 4% of the gap). From each method's conduction edge, 136 levels lay on average 0.53 eV higher in r²SCAN than in the RPA with G₀W₀'s edge, and 0.38 higher in HSE06 (20 and 14% of G₀W₀'s gap). DD-PBE0's and HISS's differed from the RPA's by 2 and 4% of it (root mean squares), though their gaps are 19 and 23% wider. None of those was a one-electron level, or that of a hydroxyl's own search. The following tests are of the same methods in amorphous In–Ga–Zn oxides, and not in this film. At 34 sites r²SCAN's search was repeated with twice the effort and another seed. Of their 60 forms, 49 kept their energy within 0.05 eV. Seven came out lower, by up to 0.4 eV (about 30% of r²SCAN's gap), and four higher, by up to 0.75. Forms in five compositions were relaxed again in cells eight times as large, in r²SCAN at the lower cutoff and with no new search. Some bare vacancies then gave their electrons to the band, and fell by 0.4 to 1.5 eV (30% of r²SCAN's gap or more), so the small cell can hold forms that a film wouldn't. They were all three neutral ones whose filled level lay within 0.3 eV of the conduction edge, three of 13 from there to 0.7, and seven of nine at +1 within 0.6, but none of 13 deeper forms. With electrons kept at the defect, 39 levels moved by 0.05 eV (root mean square; 4% of that gap), and 81 formation energies by 0.06, but 20 others, in which more than five atoms move over 0.5 Å, by 0.18 (15%). Those tests were made before starts that rearrange the film were added at −1. With about twice the starts, that form's energy then stayed within 0.05 eV at 11 of 16 sites, fell at two, by up to 0.7 eV (about half of r²SCAN's gap), and rose at three, by up to 0.5. In cells eight times as large, 20 forms with two electrons trapped beside one H were relaxed again too. Five of the nine whose filled level lay over r²SCAN's conduction edge or within 0.3 eV of it gave them to the band, but none of 11 deeper ones. With their electrons kept, their levels moved by 0.05 eV (root mean square; 3% of r²SCAN's gap).", "lab_check": "Nothing that this method gives for defects in this film has been checked against measurements. Against six measured amorphous oxides with Sn or Mg, HSE06's gaps were on average 31% too narrow, and HISS's and DD-PBE0's 12 and 15% off (root mean squares). What follows is of the same method in oxides of In, Ga and Zn alone. We found no measured thermodynamic level or formation energy of this defect in an amorphous film, so those and their trends with composition are unchecked. In crystalline ZnO, r²SCAN makes H on an O site a shallow donor, as is observed. Five of hydrogen's harmonic wavenumbers in crystalline ZnO and In₂O₃ were 5.3% from measured ones in r²SCAN (root mean square, with the stretches' anharmonicity taken out), which just misses our bar of 5%. This defect's two were 8% low and 5% high. HSE06's gap of amorphous InGaZnO₄ is 21% under measured ones, and DD-PBE0's and HISS's are 8 to 9% over.", "cell": {"atoms": "Sn38 Zn19 O95", "side_Å": 12.52, "film's_density_g/cm³": 6.33}, "site": "cell 2, site 141 (SnZn3), an O that was chosen at random, apart from its cell's others", "that_O_in_the_perfect_film": {"its_metals_(and_how_many_O_each_has)": "Zn at 1.90 Å (4 O), Zn at 1.97 Å (5 O), Zn at 2.02 Å (4 O), Sn at 2.21 Å (6 O)", "Bader_charge_e": -1.27, "electron's_potential_energy_over_the_mean_at_O_eV": -0.01, "atoms_within_3.5_Å_xyz": "O 0.00 0.00 0.00; Zn -1.81 -0.51 -0.33; Zn 1.31 -0.50 -1.38; Zn 0.36 1.99 -0.09; Sn 1.28 -0.24 1.79; O 0.67 1.67 1.81; O 2.51 -0.77 0.16; O 1.06 1.22 -2.51; O -1.90 -2.38 -0.81; O -2.59 -1.11 1.51; O 2.33 2.20 -0.32; O -0.22 -1.32 -2.94; O -0.14 -0.52 3.24; O 1.54 -2.98 -0.83"}, "cell's_gap_eV": {"r²SCAN": 1.11, "HSE06": 2.19, "DD-PBE0": 3.0, "HISS": 3.1, "HSE06, relaxed": 2.29}, "calculated_static_permittivity_in_the_correction": 14.4, "charges": [{"charge": "+1", "starting_structures": "28", "hydrogen_is": "H on metal", "hydrogen": [{"nearest_O_Å": 2.747, "its_metals": "Zn at 1.63 Å (3 O), Zn at 1.71 Å (3 O)", "Bader_charge_e": -0.43}], "from_the_chosen_site_Å": 1.04, "film's_change": {"furthest_move": "Zn by 1.35 Å", "move_over_0.5_Å": "4 Zn, 4 O and 3 Sn", "bonds_broken": "4 Sn–O and 5 Zn–O", "bonds_made": "5 Sn–O and 2 Zn–O"}, "atoms_within_3.5_Å_xyz": "H 0.00 0.00 0.00; Zn -1.30 -0.98 0.03; Zn 0.93 1.28 0.65; Zn 2.04 -1.11 -0.78; O 1.75 0.42 -2.08; O 1.17 0.73 2.51; O 0.58 -2.05 -2.07; O -1.25 -2.87 -0.18; O -3.12 -0.36 -0.09; O 0.30 3.09 0.50; O 2.79 -1.10 0.97; O -2.03 -1.52 2.03; O 2.82 1.63 0.23", "H's_wavenumbers_cm⁻¹": [1702, 722, 460], "formation_energy_eV": {"r²SCAN": 2.06, "HSE06": 2.13, "DD-PBE0": 2.49, "HISS": 2.6, "HSE06, relaxed": 2.19}, "of_which_the_images'_correction_in_r²SCAN_eV": 0.09, "to_add_for_a_free_energy_eV": {"note": "Those two gases can't be in equilibrium together. In H₂, water sets a far lower potential for O, which wasn't calculated."}}, {"charge": "0", "starting_structures": "10, of which 2 gave electrons to the conduction band", "hydrogen_is": "H on metal", "hydrogen": [{"nearest_O_Å": 2.521, "its_metals": "Zn at 1.59 Å (3 O), Zn at 1.75 Å (4 O)", "Bader_charge_e": -0.41}], "trapped_electrons": {"of_the_highest_filled_level": "Sn with 5 O has 27% (and gains 0.53 e)"}, "has_settled_at_another_O_site": {"its_metals_(and_how_many_O_each_has)": "Zn at 1.95 Å (4 O), Sn at 1.98 Å (6 O), Sn at 2.00 Å (6 O)", "Bader_charge_e": -1.29, "electron's_potential_energy_over_the_mean_at_O_eV": 0.62}, "from_the_chosen_site_Å": 1.97, "film's_change": {"furthest_move": "Sn by 3.54 Å", "move_over_0.5_Å": "1 Sn, 6 Zn and 4 O", "bonds_broken": "7 Sn–O and 10 Zn–O", "bonds_made": "4 Sn–O and 12 Zn–O"}, "trapped_electrons'_Kohn–Sham_level_eV": {"r²SCAN": 0.11, "HSE06": -0.34, "DD-PBE0": -1.06, "HISS": -0.81}, "formation_energy_eV": {"r²SCAN": 3.06, "HSE06": 3.06, "DD-PBE0": 3.11, "HISS": 3.51}}, {"charge": "−1", "starting_structures": "75, of which 39 gave electrons to the conduction band and 5 trapped their charge elsewhere in the film", "hydrogen_is": "H on metal", "hydrogen": [{"nearest_O_Å": 2.627, "its_metals": "Zn at 1.61 Å (3 O), Zn at 1.70 Å (4 O)", "Bader_charge_e": -0.43}], "trapped_electrons": {"of_the_highest_filled_level": "Sn with 4 O has 31% (and gains 1.03 e)"}, "from_the_chosen_site_Å": 1.53, "film's_change": {"furthest_move": "Sn by 3.66 Å", "move_over_0.5_Å": "4 Sn, 6 Zn and 3 O", "bonds_broken": "8 Sn–O and 9 Zn–O", "bonds_made": "5 Sn–O and 11 Zn–O"}, "atoms_within_3.5_Å_xyz": "H 0.00 0.00 0.00; Zn -0.66 -1.39 -0.47; Zn 1.35 0.94 0.43; O 1.91 0.53 -1.72; O -2.59 -0.88 -0.09; O 1.54 0.26 2.30; O 0.64 -2.16 -2.01; O 0.91 2.88 0.70; O -0.96 -3.21 -0.02; O -0.81 2.92 -1.62; Sn -0.70 -0.32 3.39", "H's_wavenumbers_cm⁻¹": [1796, 706, 522], "trapped_electrons'_Kohn–Sham_level_eV": {"r²SCAN": -0.09, "HSE06": -0.66, "DD-PBE0": -1.4, "HISS": -1.15, "HSE06, relaxed": -0.85}, "formation_energy_eV": {"r²SCAN": 3.36, "HSE06": 3.13, "DD-PBE0": 2.82, "HISS": 3.17, "HSE06, relaxed": 3.02}, "of_which_the_images'_correction_in_r²SCAN_eV": 0.07, "to_add_for_a_free_energy_eV": {"note": "Those two gases can't be in equilibrium together. In H₂, water sets a far lower potential for O, which wasn't calculated."}}], "level_(+1/−1)_from_the_conduction_edge_eV": {"r²SCAN": 0.65, "HSE06": 0.5, "DD-PBE0": 0.16, "HISS": 0.28, "HSE06, relaxed": 0.42}, "stable_charge_at_the_conduction_edge,_before_any_hop": {"r²SCAN": "+1", "HSE06": "+1", "DD-PBE0": "+1", "HISS": "+1", "HSE06, relaxed": "+1"}, "those_methods_agree_on_it": true, "formation_energy_of_this_site's_vacancy_with_no_H,_before_any_settling_elsewhere,_by_charge_eV": {"+2": {"r²SCAN": 2.43, "HSE06": 2.69, "DD-PBE0": 3.42, "HISS": 3.85, "HSE06, relaxed": 2.8}, "0": {"r²SCAN": 3.26, "HSE06": 3.2, "DD-PBE0": 3.24, "HISS": 3.64, "HSE06, relaxed": 3.2}}, "energy_of_filling_it_from_H₂,_for_each_H,_with_electrons_at_the_conduction_edge_eV": {"from charge 0 to +1": {"r²SCAN": -1.2, "HSE06": -1.08, "DD-PBE0": -0.75, "HISS": -1.04, "HSE06, relaxed": -1.01}, "from charge +2 to +1": {"r²SCAN": -0.36, "HSE06": -0.56, "DD-PBE0": -0.93, "HISS": -1.24, "HSE06, relaxed": -0.61}}, "notes": ["At charge +1, the film doesn't go back once the defect is undone, but in r²SCAN stays 0.16 eV over where it began.", "At charge 0, in r²SCAN and HSE06, the highest filled level lies over the conduction edge or within 0.6 eV of it, so in a larger cell the band may take its electrons.", "At charge 0, relaxing in HSE06 led to another structure, with a move of 0.6 Å, so that has no value.", "At charge −1, in r²SCAN, the highest filled level lies over the conduction edge or within 0.3 eV of it, so in a larger cell the band may take its electrons.", "At charge −1, the film doesn't go back once the defect is undone, but in r²SCAN stays 0.49 eV over where it began."], "note_on_the_runs": "A run of rough relaxations has up to four, with the time of all and the steps of the longest.", "run_times": ["rough r²SCAN relaxations of a search, in our DFT code, 54 runs (152 atoms): 56 to 2,285 s each on 4 vCPUs (AMD EPYC, Intel Xeon).", "relaxations with a learned potential, and not DFT, 2 runs (152 atoms): 4 to 7 s each on one shared H100.", "r²SCAN relaxation and single point, in our DFT code, 6 runs (152 atoms): 278 to 818 s each on 8 vCPUs (Intel Xeon).", "single points in HSE06, DD-PBE0, HISS, with the search for lower states, in our DFT code, 4 runs (152 atoms): 537 to 2,511 s each on 16 vCPUs (AMD EPYC).", "HSE06 relaxation and single point, in our DFT code, 4 runs (152 atoms): 331 to 3,530 s each on 16 vCPUs (AMD EPYC, Intel Xeon).", "r²SCAN force constants by finite differences, in our DFT code, 3 runs (152 atoms): 221 to 506 s each on 8 vCPUs (Intel Xeon).", "the molecule O₂ in each method, in our DFT code (2 atoms): 289 s on 8 vCPUs (AMD EPYC 9755).", "the molecule H₂ in each method, in our DFT code (2 atoms): 115 s on 8 vCPUs (AMD EPYC 9755).", "single points in r²SCAN, HSE06, DD-PBE0, HISS, with the search for lower states, in our DFT code (152 atoms): 1,984 s on 32 vCPUs (AMD EPYC).", "single points in HSE06, with the search for lower states, in our DFT code (152 atoms): 37 s on one H100."]}